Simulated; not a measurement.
{"formula": "GdCu4Tl", "space_group": "F-43m", "property": "relaxed structure and formation energy", "method": {"name": "r²SCAN", "program": "dft", "known_error": "On alloys and other crystals with few anions or none in our tests, it missed measured formation enthalpies by 0.05 eV per atom and volumes by 1.5% on average. Its competing phases and elements may have used any of our builds. Put on one zero, their energies agreed within 0.13 meV per atom in nine of ten, but about one magnetic run in fifty ended in another state."}, "notes": ["A learned potential took the relaxation's first steps, and DFT finished it. No distortion of lower symmetry was looked for, except any that an order of spins or orbitals brings, so the crystal may be unstable against one.", "The hull is built from a list of measured and predicted phases of these elements, in the same method. Most of those were relaxed by a learned potential and then loosely by DFT, which in a few left the potential's cell as it was.", "In our tests the cohesive energies of 22 transition metals missed by 0.4 eV per atom on average, and a compound carries its elements' errors in proportion.", "Without spin–orbit coupling, which lowers free atoms of Tl, Pb, Bi and Po, the cohesive energy is too high.", "The formation energy is relative to ferromagnetic hcp Gd, fcc Cu and hcp Tl.", "Our list of phases has no other structure of this formula, so none was compared.", "r²SCAN can choose the wrong magnetic order in a metal."], "caution": "Some of these results are doubtful; see the notes after them.", "values": {"formation_energy_eV_per_atom": -0.17, "energy_above_hull_meV_per_atom": 8, "cohesive_energy_eV_per_atom": 3.78, "band_gap_eV": 0.0, "states_at_fermi_level_per_eV_per_atom": 0.01, "unenhanced_sommerfeld_coefficient_mJ_per_K2_per_mol_of_atoms": 0.02, "density_g_per_cm3": 10.77, "volume_Å3_per_atom": 15.82, "magnetic_order": "antiferromagnetic", "kind_of_order_is_decided_in_this_method": true, "net_moment_μB_per_formula_unit": 0.0, "dimensions_of_bonding": 3, "is_polar": false, "nearest_neighbours_Å": {"Cu–Cu": 2.55, "Cu–Tl": 3.0, "Gd–Cu": 3.0}, "neighbours": {"Gd": "12 Cu at 3.00 Å and 4 Tl at 3.14 Å", "Cu": "6 Cu (3 at 2.55 and 3 at 2.57 Å), 3 Tl at 3.00 Å and 3 Gd at 3.00 Å [icosahedron]", "Tl": "12 Cu at 3.00 Å and 4 Gd at 3.14 Å"}, "lowest_mixture_of_other_formulas": [{"formula": "GdCu5", "space_group": "P6/mmm", "share_of_atoms": 0.667, "formation_energy_eV_per_atom": -0.167, "structure_is_from": "the Materials Project"}, {"formula": "GdTl3", "space_group": "Pm-3m", "share_of_atoms": 0.222, "formation_energy_eV_per_atom": -0.3, "structure_is_from": "the Materials Project"}, {"formula": "Cu", "share_of_atoms": 0.111}], "energy_above_that_mixture_meV_per_atom": 8}, "structure": {"cell": {"a": 7.241}, "sites": [["Gd", "4a", 0, 0, 0], ["Cu", "16e", 0.6247, 0.6247, 0.6247], ["Tl", "4c", 0.25, 0.25, 0.25]], "relaxed_in": "r²SCAN", "before_relaxation": {"source": "a calculated one from the Open Quantum Materials Database", "space_group": "F-43m", "cell": {"a": 7.29}, "sites": [["Gd", "4a", 0, 0, 0], ["Cu", "16e", 0.6248, 0.6248, 0.6248], ["Tl", "4c", 0.25, 0.25, 0.25]]}}, "notes_on_the_results": {"notes": ["The states at the Fermi level are averaged over about 0.1 eV. The mesh of k-points doesn't resolve so few, so they and the Sommerfeld coefficient are only rough.", "The relaxed crystal is itself among the listed phases, one built by analogy with a form of GdCu₄In.", "Any gap is under 0.05 eV, as the valence and conduction bands touch or nearly do.", "Its bands and formation energy have no values with spin–orbit coupling, since the further runs for that didn't find the crystal's magnetic state again. Those runs have no gap, with the coupling or without it.", "The calculation leaves out spin–orbit coupling, which would change its few states at the Fermi level."]}, "run_times": {"relaxation_and_ground_state": ["The learned potential PET-OMat, first guess at the structure, which DFT may not use (6 atoms): 9 s on 4 vCPUs (AMD EPYC).", "r²SCAN single point, 5 runs (spin-polarised): from 11 s (6 atoms, 5×5×5 k-mesh) to 60 s (12 atoms, 256 k-points, light settings) on 4 vCPUs (Intel Xeon), summing to 2.9 min.", "r²SCAN single point, 3 runs (spin-polarised): from 19 s (12 atoms, 512 k-points) to 33 s (24 atoms, 256 k-points) on 16 vCPUs, summing to 78 s.", "r²SCAN relaxation, 2 runs (6 atoms, spin-polarised, 4 steps): 20 s (6×6×6 k-mesh) and 23 s (432 k-points) on 4 vCPUs (Intel Xeon).", "r²SCAN single point with band energies, 4 runs (24 atoms, 256 k-points, spin-polarised): from 77 s (bands at 7 k-points) to 7.0 min (bands at 199 k-points) on 16 vCPUs (Intel Xeon), summing to 12 min.", "r²SCAN single point with density of states (24 atoms, 75 k-points, 600-point k-mesh for the density of states, spin-polarised): 4.3 min on 16 vCPUs (Intel Xeon).", "r²SCAN+SOC single point with density of states (24 atoms, 75 k-points, 600-point k-mesh for the density of states): 35 min on 16 vCPUs (Intel Xeon).", "r²SCAN+SOC single point with band energies (24 atoms, 75 k-points, bands at 9 k-points): 78 s on 16 vCPUs (Intel Xeon).", "Together these used 15 vCPU-hours."]}}